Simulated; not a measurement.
{"property": "migration barrier, by several methods", "host": "Ga2O3", "host_structure": "β-phase", "defect": "interstitial Fe", "charge": 2, "unpaired_electrons": 4, "definition": "The highest point of the lowest path that was found on which the guest can travel without end in at least one direction, counted from the defect's lowest form (a form is a relaxed local minimum), at a fixed charge and spin. As for diffusion in equilibrium, the path needn't pass through that form, though a guest that starts there has to get out of it first. The guest may take a host atom's site while that atom stays beside it (within 3.3 Å for the lowest form, unless the path has a lower one, and about 4.5 Å on the way, or 0.3 Å more in the larger cell). It leaves out the energy to form the defect, and any trapping at others. That path is r²SCAN's, for travel along [0 1 0]. A rough first look in r²SCAN tried the charges +3, +2, +1 and 0. This one was taken as the lowest of those over part of the gap. It needn't be the stable one at a given Fermi level.", "in_every_method": "The structures are r²SCAN's, in fixed supercells on the host's r²SCAN lattice, and the other methods' values are at those. A method shares the doubts of those that it builds on. There is no zero-point, thermal or spin–orbit term, and the two functionals have no added dispersion term. The number of unpaired electrons is held. A charged cell has a uniform background, and no correction, which would nearly cancel in a barrier.", "check_against_measurements": "The only measured barriers of interstitials in oxides were of H, Li and He in TiO₂, SnO₂ and In₂O₃. The methods agreed far better with each other than with those. The search can miss a lower form or path, which no later method would mend, and a measured barrier can include trapping or be along a harder direction.", "methods": [{"method": "r²SCAN", "program": "dft", "how": "Plane-wave PAW DFT, on the host's r²SCAN lattice, with the supercell fixed and all atoms free. Forms were relaxed from many starts and joined by climbing-image elastic bands, in r²SCAN at 420 eV, in 90 sites with one mean-value k-point. The search then went on from its low forms and hops in 240 sites with one mean-value k-point. In all it took 181 relaxations and 152 bands in r²SCAN. r²SCAN's barrier is from single points on the deciding structures, at 520 eV with 2×2×2 k-points. Those runs were made earlier, and aren't among the times below.", "known_error": "It missed 5 measured barriers in oxides by 0.42 eV on average (at worst 1.16 too low).", "barrier_eV": 0.28}, {"method": "HSE06", "program": "dft", "how": "r²SCAN's value, plus the change from r²SCAN to HSE06 in self-consistent single points, in 90 sites at 520 eV with one mean-value k-point.", "known_error": "It missed 5 measured barriers in oxides by 0.44 eV on average (at worst 1.17 too low).", "doubts": ["Some of these results are doubtful; see the notes after them."], "barrier_eV": 0.11, "notes_on_the_results": {"doubts": ["In earlier runs, with structures that HSE06 relaxed itself, its barrier was 0.40 eV, so r²SCAN's may not suit this or the later methods."]}}, {"method": "RPA+ on r²SCAN's orbitals", "program": "dft", "how": "r²SCAN's value, plus the change from r²SCAN to exact exchange with random-phase correlation and a local short-range correction, evaluated once on r²SCAN's orbitals. That is for the whole cell of 90 sites at 500 eV, without the cores' correlation, at the one k-point (½, ½, 0).", "known_error": "It missed 5 measured barriers in oxides by 0.47 eV on average (at worst 1.16 too low). Another k-point moved its change by up to 0.24 eV in a test with a small gap, and by 0.03 or less in four others.", "barrier_eV": 0.11, "each_run_with_its_scf": ["33.8 minutes on 32 vCPUs, with 29 GiB", "30.6 minutes on 32 vCPUs, with 29 GiB"]}, {"method": "RPA+ on HSE06's orbitals", "program": "dft", "how": "HSE06's value, plus the change from HSE06 to exact exchange with random-phase correlation and a local short-range correction, evaluated once on HSE06's orbitals. That is for the whole cell of 90 sites at 500 eV, without the cores' correlation, at the one k-point (½, ½, 0).", "known_error": "It missed 5 measured barriers in oxides by 0.47 eV on average (at worst 1.16 too low). Other k-points moved its change by up to 0.05 eV in five hops in Si and Ge.", "barrier_eV": 0.1, "each_run_with_its_scf": ["40.0 minutes on 60 vCPUs, with 42 GiB", "44.4 minutes on 60 vCPUs, with 42 GiB"]}, {"method": "CCSD(T) embedded in RPA+", "program": "dft", "how": "The value in RPA+ on HSE06's orbitals, plus the change when coupled cluster with singles, doubles and perturbative triples replaces it for a region around the defect, in the same cell and at the same k-point. It keeps about 8 to 11 virtual natural orbitals for each occupied one, with an MP2 correction for more. The rest of the crystal stays in RPA+.", "known_error": "It missed 5 measured barriers in oxides by 0.46 eV on average (at worst 1.13 too low). A larger region or more virtual orbitals moved it by up to 0.03 eV in five simple closed-shell hops.", "why_null": "It wasn't run, since a region of whole shells, with all the nearest neighbours of the atoms that change, would have over about 33 occupied orbitals, the limit that was set for these machines' memory.", "barrier_eV": null}], "structures": {"about": "r²SCAN's places in the smaller cell, in Å, of the atoms near the change, at the minimum and then at the saddle, where like atoms are paired by nearness. The saddle needn't lie beside the minimum, so the arrows needn't show a single hop, and an atom's periodic image may be nearer to the guest than the place that is shown.", "unit_cell_ang": [[12.255, 0.0, 0.0], [0.0, 3.039, 0.0], [-1.386, 0.0, 5.64]], "supercell_ang": [[0.0, -9.117, 0.0], [7.513, -4.558, -5.64], [10.869, 0.0, 5.64]], "atoms": ["Fe 0.00 0.00 0.00 → -0.61 -0.76 0.78", "Ga 1.68 0.00 -1.72 → 1.11 0.03 -1.15", "O -1.80 0.01 1.25 → -2.11 0.10 1.31", "O 0.59 -1.70 0.32 → 0.89 -1.61 0.24", "O 3.03 0.01 -0.51 → 2.93 -0.01 -0.68", "O 0.59 1.70 0.32 → 0.59 1.38 0.18", "O 1.16 -1.61 -2.48 → 1.13 -1.49 -2.38", "O 1.15 1.61 -2.48 → 1.10 1.51 -2.41", "O -1.11 0.00 -1.64 → -0.97 -0.07 -1.58", "O 3.24 0.00 -3.25 → 3.45 0.05 -3.43", "O -0.28 -1.51 3.24 → -0.25 -1.44 3.13", "O -1.91 -3.06 1.40 → -1.80 -2.89 1.37", "Ga -2.61 0.01 -0.46 → -2.58 0.06 -0.61", "Ga 1.16 -1.57 2.09 → 1.36 -1.58 2.16", "Ga -2.15 -1.52 2.54 → -2.33 -1.54 2.70", "Ga 2.49 1.61 -3.86 → 2.41 1.54 -3.75", "Ga 2.49 -1.60 -3.86 → 2.45 -1.47 -3.72", "Ga 1.16 1.58 2.09 → 1.10 1.49 1.96", "Ga 0.97 3.08 -0.99 → 0.93 3.00 -0.98", "O 2.07 0.00 2.21 → 2.16 0.03 2.26", "Ga -2.28 -3.05 -0.39 → -2.31 -3.01 -0.41", "Ga 3.98 -1.57 -0.32 → 3.88 -1.56 -0.37", "Ga 3.98 1.58 -0.32 → 3.88 1.51 -0.34", "Ga -0.83 -1.53 -3.09 → -0.79 -1.52 -3.08", "Ga -0.83 1.54 -3.09 → -0.80 1.54 -3.11", "Ga 0.97 -3.07 -0.99 → 1.00 -3.12 -1.03", "O -3.38 -1.60 -0.68 → -3.37 -1.54 -0.71", "O -0.43 0.00 -4.20 → -0.45 0.01 -4.21"]}, "run_times": ["r²SCAN single point, in the DFT code, 2 runs (91 atoms): 18 to 19 s each on 16 vCPUs (AMD EPYC).", "HSE06 single point, in the DFT code, 2 runs (91 atoms): 136 to 180 s each on 16 vCPUs (AMD EPYC).", "RPA+ single point on r²SCAN's orbitals, in the DFT code, 2 runs (91 atoms): 1,839 to 2,030 s each on 32 vCPUs (AMD EPYC).", "RPA+ single point on HSE06's orbitals, in the DFT code, 2 runs (91 atoms): 2,399 to 2,662 s each on 60 vCPUs (Intel Xeon)."]}